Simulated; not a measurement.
{"formula": "Ni2SbTe2", "space_group": "P6_3/mmc", "property": "Raman spectrum", "method": {"name": "harmonic modes at Γ, from force constants by displacements in r²SCAN+rVV10", "program": "The DFT code, with our own scripts for the modes and their symmetries", "known_error": "In our tests on 8 metals, half of 23 measured Raman lines were met within 2.1%, but three were 13 to 15% off."}, "notes": ["Only a few kinds of bond are examined in naming a mode's motion, so it may also stretch others.", "The lines' areas aren't calculated.", "The k-points can move a metal's low modes far: in our tests a denser mesh raised one by half in one metal, and made a large imaginary one real in another.", "The values leave out spin–orbit coupling."], "caution": "Some of these results are doubtful; see the notes after them.", "values": {"lines_allowed_by_symmetry": 7, "strongest_line_cm-1": null, "strongest_line_percent_of_area": null, "strongest_line_efficiency_1e-9_per_cm_per_sr": null, "total_efficiency_1e-9_per_cm_per_sr": null, "lines": [{"frequency_cm-1": 24, "symmetry": "E2g", "kinetic_energy_and_motion": "Te 50%, Sb 26%, Ni 24%"}, {"frequency_cm-1": 67, "symmetry": "E1g", "kinetic_energy_and_motion": "Te 77%, Ni 23%"}, {"frequency_cm-1": 115, "symmetry": "A1g", "kinetic_energy_and_motion": "Te 93%"}, {"frequency_cm-1": 119, "symmetry": "E2g", "kinetic_energy_and_motion": "Sb 59%, Te 40%"}, {"frequency_cm-1": 195, "symmetry": "E1g", "kinetic_energy_and_motion": "Ni 77%, Te 23%; stretches Ni–Te"}, {"frequency_cm-1": 221, "symmetry": "E2g", "kinetic_energy_and_motion": "Ni 75%; stretches Ni–Sb and Ni–Te"}, {"frequency_cm-1": 225, "symmetry": "A1g", "kinetic_energy_and_motion": "Ni 93%; stretches Ni–Te and Ni–Sb"}], "optical_modes_by_where_symmetry_allows_them": {"Raman": "2A1g + 2E1g + 3E2g", "infrared": "2A2u + 2E1u", "neither Raman nor infrared": "3B1g + 2B2u + 2E2u"}}, "structure": {"cell": {"a": 3.889, "c": 15.902}, "sites": [["Ni", "4e", 0, 0, 0.1675], ["Sb", "2c", "1/3", "2/3", 0.25], ["Te", "4f", "1/3", "2/3", 0.5914]], "relaxed_in": "r²SCAN+rVV10", "starting_structure": "a measured one from the Crystallography Open Database"}, "ground_state": {"method": "r²SCAN+rVV10", "program": "dft", "energy_above_hull_meV_per_atom": 0, "magnetic_order": "none"}, "notes_on_the_results": {"notes": ["In r²SCAN+rVV10 the crystal has no gap, so any laser would be in resonance.", "A separate calculation of its harmonic spectrum, by frozen waves, found no imaginary mode at its own wavevectors."]}, "run_times": {"this_property": ["r²SCAN+rVV10 finite-difference Γ-point phonons with their ground state (10 atoms, 676 k-points): 2.2 min on 16 vCPUs (AMD EPYC)."]}}